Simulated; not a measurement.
{"formula": "TiV3Fe4", "space_group": "P4/mmm", "property": "electric field gradients and quadrupole couplings", "method": {"name": "r²SCAN", "program": "dft", "known_error": "In our tests on 74 crystals, none a known magnet or with a U, 83 quadrupole couplings lay typically 10% from the measured ones, but small ones can be far off, and in four salts with nearly degenerate d orbitals Fe's Mössbauer splittings were mostly 1.6 to 3 times too large."}, "notes": ["The gradients are for atoms at rest. Vzz is the tensor's principal value of largest size. A coupling is the size of eQVzz/h, for the isotope's tabulated quadrupole moment Q (Stone, IAEA, INDC(NDS)-0833, 2021). A site's number counts its element's sites in the structure's order.", "The gradients are those of the magnetic state, whose order, uneven filling of the orbitals or slight distortion can give a site a gradient or an asymmetry that the structure's symmetry forbids. Where it makes a site's atoms differ, the largest is given. An NQR line leaves out the hyperfine field of that order, which would split it.", "The remaining notes are on the crystal's structure and ground state.", "r²SCAN puts the magnetic metals Cr, Fe and Co too low in energy beside many of their compounds, so one that has been made can seem unstable, most of all where that element is among its competing phases.", "r²SCAN can give a metal moments that are too large, or that the real one lacks, and can choose the wrong order."], "caution": "Some of these results are doubtful; see the notes after them.", "structure": {"cell": {"a": 2.949, "c": 11.867}, "sites": [["Ti", "1a", 0, 0, 0], ["V", "1b", 0, 0, 0.5], ["V", "2g", 0, 0, 0.2521], ["Fe", "2h", 0.5, 0.5, 0.1334], ["Fe", "2h", 0.5, 0.5, 0.3774]], "relaxed_in": "r²SCAN", "starting_structure": "a calculated one from the Alexandria database"}, "values": {"sites": {"Ti": {"Vzz_1e21_V_per_m2": -0.17, "asymmetry": 0.0, "isotope": "49Ti", "quadrupole_coupling_size_MHz": 1.04, "highest_NQR_line_MHz": 0.223}, "V1": {"Vzz_1e21_V_per_m2": 0.18, "asymmetry": 0.0, "Vzz_axis": "along c", "isotope": "51V", "quadrupole_coupling_size_MHz": 0.232, "highest_NQR_line_MHz": 0.05}, "V2": {"Vzz_1e21_V_per_m2": -0.15, "asymmetry": 0.0, "Vzz_axis": "along c", "isotope": "51V", "quadrupole_coupling_size_MHz": 0.192, "highest_NQR_line_MHz": 0.041}, "Fe1": {"Vzz_1e21_V_per_m2": 0.02}, "Fe2": {"Vzz_1e21_V_per_m2": -0.22, "asymmetry": 0.0}}}, "ground_state": {"method": "r²SCAN", "program": "dft", "energy_above_hull_meV_per_atom": 43, "magnetic_order": "ferrimagnetic"}, "notes_on_the_results": {"notes": ["At V1, a coarser mesh of k-points changes the gradient by 16%.", "At V2, a coarser mesh of k-points changes the gradient by 9%.", "By Löwdin's projections, V1's d orbitals hold 3.96 electrons, and dxy + dx²−y² − (dxz + dyz)/2 − dz² is 0.00, with z along the axis of Vzz; V2's d orbitals hold 3.94 electrons, and dxy + dx²−y² − (dxz + dyz)/2 − dz² is 0.00, with z along the axis of Vzz. These counts move charge from anions to cations, so they compare only between sites with like neighbours, and to about 0.03 electron. A positive imbalance makes Vzz more positive, but uneven p orbitals, which aren't counted, often outweigh it.", "At Ti, Fe1 and Fe2, a coarser mesh of k-points may change the gradient by up to a quarter, or by 0.04 × 10²¹ V/m² where it is small.", "At Fe1 the asymmetry comes out as 0.00. Only Vzz is given as a value, and it shows only that the gradient is near zero, since in a metal so small a one may be mostly the k-mesh's noise."]}, "run_times": {"this_property": ["r²SCAN single point with electric field gradients, 2 runs (8 atoms, spin-polarised): 47 s (1,800 k-points) and 80 s (3,920 k-points) on 16 vCPUs (AMD EPYC).", "r²SCAN single point (8 atoms, 864 k-points, spin-polarised): 86 s on 4 vCPUs (AMD EPYC).", "Together these used 40 vCPU-minutes."]}}